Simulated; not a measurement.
{"formula": "NaMg2In2Cl7", "space_group": "C2/m", "property": "band gap", "method": {"name": "HSE06, without phonons or spin–orbit coupling, but for the values that name the coupling", "program": "dft"}, "notes": ["Coordinates of k are in the reciprocal axes of the conventional cell."], "values": {"band_gap_eV": 4.17, "gap_type": "direct", "valence_top_at": "zone-boundary point k = (0.5, 0.5, −0.5)", "conduction_bottom_at": "zone-boundary point k = (0.5, 0.5, −0.5)", "least_direct_gap_eV": 4.17, "band_gap_with_spin_orbit_eV": 4.14}, "structure": {"cell": {"a": 6.962, "b": 6.941, "c": 12.941, "beta": 101.23}, "sites": [["Na", "2a", 0, 0, 0], ["Mg", "4i", 0.4304, 0, 0.8049], ["In", "4i", 0.1807, 0, 0.3697], ["Cl", "2b", 0, 0.5, 0], ["Cl", "4i", 0.3772, 0, 0.6122], ["Cl", "8j", 0.1903, 0.2539, 0.8137]], "relaxed_in": "r²SCAN+rVV10", "starting_structure": "a calculated one from the Alexandria database"}, "ground_state": {"method": "r²SCAN+rVV10", "program": "dft", "energy_above_hull_meV_per_atom": 80, "band_gap_eV": 3.6, "magnetic_order": "none"}, "notes_on_the_results": {"notes": ["The gap with spin–orbit coupling is HSE06's, less the 0.03 eV that the coupling takes from the gap in r²SCAN on this structure."], "on_the_method": {"known_error": "In our tests on ten ionic halides to which it gave 4 to 6 eV, HSE06 was 1.1 to 2.6 eV narrower than the measured band gap."}}, "run_times": {"this_property": ["HSE06 single point with band energies (12 atoms, 18 k-points, bands at 2 k-points): 6 s on 16 vCPUs (AMD EPYC).", "r²SCAN single point, 2 runs (12 atoms): 4 s (36 k-points) and 7 s (147 k-points) on 4 vCPUs (AMD EPYC).", "r²SCAN single point with band energies (12 atoms, 36 k-points, bands at 75 k-points): 4 s on 16 vCPUs (AMD EPYC).", "r²SCAN single point with band energies (12 atoms, 36 k-points, bands at 8 k-points): 4 s on 4 vCPUs (AMD EPYC).", "r²SCAN+SOC single point with band energies (12 atoms, 36 k-points, with a search for the band edges over many further k-points): 8 s on 16 vCPUs (AMD EPYC).", "Together these used 5.8 vCPU-minutes.", "Of these, the runs added for a study of the band edges with spin–orbit coupling (methods run: r²SCAN, r²SCAN+SOC) used 4.2 vCPU-minutes.", "A calculation may also rest on runs that weren't added for it."]}}